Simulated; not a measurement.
{"formula": "Sr2RhO4", "space_group": "I4_1/acd", "property": "Raman spectrum", "method": {"name": "harmonic modes at Γ, from force constants by displacements in r²SCAN", "program": "The DFT code, with our own scripts for the modes and their symmetries", "known_error": "In our tests on 8 metals, half of 23 measured Raman lines were met within 2.1%, but three were 13 to 15% off."}, "notes": ["Only a few kinds of bond are examined in naming a mode's motion, so it may also stretch others.", "The lines' areas aren't calculated.", "Scattering by magnons is left out.", "The k-points can move a metal's low modes far: in our tests a denser mesh raised one by half in one metal, and made a large imaginary one real in another.", "The remaining notes are on the crystal's structure and ground state.", "Without a U, r²SCAN can turn an insulating oxide or halide with moments into a metal.", "r²SCAN can give a metal moments that are too large, or that the real one lacks, and can choose the wrong order."], "caution": "Some of these results are doubtful; see the notes after them.", "structure": {"origin_choice": 2, "cell": {"a": 5.448, "c": 25.834}, "sites": [["Sr", "16d", 0, 0.25, 0.0508], ["Rh", "8a", 0, 0.25, 0.375], ["O", "16d", 0, 0.25, 0.2953], ["O", "16f", 0.2004, 0.4504, 0.125]], "relaxed_in": "r²SCAN", "starting_structure": "a calculated one from the Materials Project"}, "values": {"lines_allowed_by_symmetry": 25, "strongest_line_cm-1": null, "strongest_line_percent_of_area": null, "strongest_line_efficiency_1e-9_per_cm_per_sr": null, "total_efficiency_1e-9_per_cm_per_sr": null, "lines": [{"frequency_cm-1": 67, "symmetry": "Eg", "kinetic_energy_and_motion": "Sr 42%, Rh 38%, O 20%"}, {"frequency_cm-1": 79, "symmetry": "Eg", "kinetic_energy_and_motion": "Sr 76%, O 23%"}, {"frequency_cm-1": 104, "symmetry": "Eg", "kinetic_energy_and_motion": "Sr 89%"}, {"frequency_cm-1": 120, "symmetry": "Eg", "kinetic_energy_and_motion": "Sr 83%"}, {"frequency_cm-1": 134, "symmetry": "B1g", "kinetic_energy_and_motion": "Rh 42%, Sr 40%, O 18%"}, {"frequency_cm-1": 149, "symmetry": "Eg", "kinetic_energy_and_motion": "Sr 60%, Rh 27%"}, {"frequency_cm-1": 163, "symmetry": "B2g", "kinetic_energy_and_motion": "Sr 83%"}, {"frequency_cm-1": 180, "symmetry": "A1g", "kinetic_energy_and_motion": "Sr 74%, O 26%"}, {"frequency_cm-1": 190, "symmetry": "B1g", "kinetic_energy_and_motion": "Sr 54%, Rh 43%"}, {"frequency_cm-1": 208, "symmetry": "Eg", "kinetic_energy_and_motion": "O 63%, Sr 34%"}, {"frequency_cm-1": 212, "symmetry": "B2g", "kinetic_energy_and_motion": "Rh 76%, Sr 16%"}, {"frequency_cm-1": 237, "symmetry": "Eg", "kinetic_energy_and_motion": "O 63%, Rh 31%"}, {"frequency_cm-1": 245, "symmetry": "Eg", "kinetic_energy_and_motion": "O 92%"}, {"frequency_cm-1": 256, "symmetry": "A1g", "kinetic_energy_and_motion": "O 75%, Sr 25%"}, {"frequency_cm-1": 299, "symmetry": "Eg", "kinetic_energy_and_motion": "O 89%"}, {"frequency_cm-1": 337, "symmetry": "Eg", "kinetic_energy_and_motion": "O 71%, Rh 26%"}, {"frequency_cm-1": 348, "symmetry": "Eg", "kinetic_energy_and_motion": "O 78%, Rh 20%"}, {"frequency_cm-1": 384, "symmetry": "Eg", "kinetic_energy_and_motion": "O 80%, Rh 19%"}, {"frequency_cm-1": 390, "symmetry": "B2g", "kinetic_energy_and_motion": "O 98%"}, {"frequency_cm-1": 397, "symmetry": "B1g", "kinetic_energy_and_motion": "O 93%"}, {"frequency_cm-1": 459, "symmetry": "B2g", "kinetic_energy_and_motion": "O 91%; stretches Rh–O"}, {"frequency_cm-1": 530, "symmetry": "A1g", "kinetic_energy_and_motion": "O 99%; stretches Rh–O"}, {"frequency_cm-1": 543, "symmetry": "B1g", "kinetic_energy_and_motion": "O 100%; stretches Rh–O"}, {"frequency_cm-1": 564, "symmetry": "B1g", "kinetic_energy_and_motion": "O 86%; stretches Rh–O"}, {"frequency_cm-1": 622, "symmetry": "Eg", "kinetic_energy_and_motion": "O 89%; stretches Rh–O"}], "optical_modes_by_where_symmetry_allows_them": {"Raman": "3A1g + 5B1g + 4B2g + 13Eg", "infrared": "4A2u + 12Eu", "neither Raman nor infrared": "4A1u + 4A2g + 4B1u + 3B2u"}}, "ground_state": {"method": "r²SCAN", "program": "dft", "energy_above_hull_meV_per_atom": 0, "magnetic_order": "ferromagnetic", "kind_of_order_is_decided_in_this_method": false}, "notes_on_the_results": {"notes": ["In r²SCAN the crystal has no gap, so any laser would be in resonance.", "A separate calculation of its harmonic spectrum, by frozen waves, found no imaginary mode at its own wavevectors.", "The remaining notes are on the crystal's structure and ground state.", "The magnetic order is undecided, since the lowest states are too close to rank with confidence.", "The Rh ions lie on a symmetry axis and, by a rough count from the net moment, may have their d level partly filled. Uniform strains that split it led to no clearly lower state, but no run started from a Jahn–Teller distortion that alternates from ion to ion. So r²SCAN could have missed a gap that needs such a distortion, or an order of the orbitals or charges.", "The ground state leaves out spin–orbit coupling, which is strong on Rh, and can change or remove the moments, and with them the order and any gap."]}, "run_times": {"this_property": ["r²SCAN finite-difference Γ-point phonons with their ground state (28 atoms, 243 k-points, spin-polarised): 40 min on 16 vCPUs (AMD EPYC)."]}}